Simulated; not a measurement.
{"step": "SiIN(CH3)2* → N(CH3)2* + SiI*", "face": "tetragonal MoSi₂(112)", "about": "Part of a network of reactions for the thermal atomic layer deposition of MoSi2 on itself. The slab was cut from the crystal at rev-vdW-DF2's lattice (a = 3.215, c = 7.867 Å), and is 8.3 Å thick, with its lowest 57% of atoms held and Si outermost. In rev-vdW-DF2 it had the lowest surface energy of 19 endings of 9 low-index faces that aren't polar, each in its smallest cell, at chemical potentials midway between those of the film's equilibria with its two neighbouring solids. In rev-vdW-DF2's tests of this slab with Cl, CO and an adatom, a finer k-mesh than the energies' moved an energy of adsorption by up to 0.02 eV (1.8%), a wider cell (where the site was the same) by 0.03 eV (2.3%), and more held layers by 0.09 eV (7.4%), where the percentages are of those energies' mean size. Its outer atoms shift off their symmetric places, in patterns that lie within 0.02 eV a cell of one another. The film is taken to be this form of the crystal, though it may grow in another, or be amorphous.", "method": "Plane-wave PAW DFT in our DFT code. rev-vdW-DF2 made the structures and vibrations, from starts that learned potentials proposed, and r²SCAN+rVV10, optB88-vdW and RPBE are single points on those structures. optB88-vdW is close kin to rev-vdW-DF2, so their agreement shows little, and RPBE has no dispersion, so it binds large fragments too weakly. A star marks what is adsorbed. Each fragment is alone in its cell on a clean face, where a film that grows is crowded and rough. Energies are electronic, with no zero-point energy unless they say so. The slab is Mo24Si60, with its lowest 48 atoms held, in a cell of 1.24 nm² by 25 Å, with a dipole correction. Its k-mesh is 2×2 shifted for structures and 3×3 for energies, which are extrapolated from a Gaussian smearing of 0.2 eV. Each energy had a search for lower electronic states. rev-vdW-DF2's also tested for a magnet, and the other methods have spin only where it found one. Wavenumbers are with the slab held still, so by the reduced mass the stretch of a bond to one of its atoms is too low, by up to about half where that atom is much the lighter. Reactants and products are each at their lowest found, and apart, from runs that aren't among those timed here. Atoms count as bonded within 1.22 times the sum of their covalent radii plus 0.1 Å, and hollows of different stacking aren't told apart.", "search": "The learned potential PET-MAD began 18 scans and 40 guesses with the bonds half made, and refined the lowest, which it also tried at 24 other places. Another learned potential climbed from 32 copies of the lowest tops. DFT tried 2 of the lowest paths, and a lower one may exist. Moves between sites and conformers are taken to be faster than the step. One calculator jumped between all these structures, which is the likely cause of any warning on its trajectory's energy.", "known_errors": ["Against 15 barriers of small molecules on Ru, Rh, Ir and NiAl, derived from measurements (three are those of functionals that match molecular beams, one of them RPBE), the mean absolute error was 0.41 eV (46% of the mean size) in rev-vdW-DF2, 0.50 (55%) in r²SCAN+rVV10, 0.35 (39%) in optB88-vdW and 0.16 (18%) in RPBE. On average rev-vdW-DF2 put the 7 from the gas 0.56 eV (77%) too low, the 5 splittings on the surface 0.29 eV (31%) too low and the 3 recombinations 0.28 eV (22%) too high. In rev-vdW-DF2, 29 differences between them of over 0.2 eV (0.87 on average) were 58% off, and 86% had the right sign. So rev-vdW-DF2 missed our pass mark (0.2 eV and 25%, with differences under 50% off and 85% right in sign). RPBE met it. Trends between faces are barely tested. No measured case had a halogen, a precursor or a large ligand, or was on Mo or a silicide.", "A random 162 steps were searched again on PET-MAD alone, about three times as hard and from another seed. In rev-vdW-DF2 its top was over 0.1 eV lower (about 14% of a typical barrier) in 24, and that much higher in 11. Only 10 of the lower ones were converged saddles that lead to the products, and those were at most 0.5 eV lower.", "As a test of the program alone, VASP made r²SCAN+rVV10 single points on the same structures for 1099 steps of smaller fragments without spin. Its barriers differed from our DFT code's by a mean 0.004 eV (0.6% of their mean size), and by at most 0.03."], "outcome": "The top is a saddle that was converged on DFT's forces, with a negative curvature along its mode. DFT relaxations from its two sides gave the structures before and after it. Those could stop at 0.05 eV/Å, so either may be a shelf and no true minimum.", "top_above_the_reactants_eV": {"rev-vdW-DF2": 0.14, "r²SCAN+rVV10": 0.2, "optB88-vdW": 0.19, "RPBE": 0.1, "range": "0.10 eV, 63% of their mean size (0.06 eV without RPBE)"}, "reaction_energy_eV": {"rev-vdW-DF2": 0.03, "r²SCAN+rVV10": 0.02, "optB88-vdW": 0.05, "RPBE": -0.3, "range": "0.35 eV, of values near zero (0.03 eV without RPBE)", "signs": "differ, but only by RPBE's"}, "rates": {"about": "By transition-state theory, at kT/h over the highest in free energy of the top and the two sides, with no tunnelling, diffusion or count of equivalent paths. Where two fragments meet, a constant is per site, and is to be multiplied by both coverages. The adsorbate's atoms vibrate harmonically on a rigid slab, with imaginary modes and those under 50 cm⁻¹ raised to that, which understates the entropy of what is loosely bound.", "°C": [200, 300, 400], "forward": {"rev-vdW-DF2_zero_point_change_to_the_top_eV": -0.04, "rev-vdW-DF2_prefactor_over_the_top_at_300_°C_per_s": "7.5e+12", "log10_rate_constant_per_s": {"rev-vdW-DF2": [11.8, 12.0, 12.2], "r²SCAN+rVV10": [11.1, 11.4, 11.7], "optB88-vdW": [11.2, 11.5, 11.8], "RPBE": [12.2, 12.3, 12.5], "range": [1.1, 0.9, 0.8], "range_without_RPBE": [0.7, 0.6, 0.5]}}, "backward": {"rev-vdW-DF2_zero_point_change_to_the_top_eV": 0.01, "rev-vdW-DF2_prefactor_over_the_top_at_300_°C_per_s": "3.0e+11", "log10_rate_constant_per_s": {"rev-vdW-DF2": [10.2, 10.4, 10.6], "r²SCAN+rVV10": [9.5, 9.8, 10.1], "optB88-vdW": [9.9, 10.2, 10.3], "RPBE": [7.1, 7.9, 8.4], "range": [3.1, 2.5, 2.2], "range_without_RPBE": [0.7, 0.6, 0.5]}}}, "in_rev-vdW-DF2": {"apart": {"SiIN(CH3)2*": "N to 1 Si; Si to 1 Mo and 2 Si", "N(CH3)2*": "N to 1 Si", "SiI*": "Si to 1 Mo and 4 Si"}, "along_the_path": {"before": {"eV_against_the_top_on_the_structures_mesh": -0.05, "parting_N5–Si10_Å": 2.03, "bonded": "N to 1 Si; Si to 1 Mo and 4 Si"}, "top": {"eV_against_the_top_on_the_structures_mesh": 0.0, "parting_N5–Si10_Å": 2.43, "bonded": "N to 1 Si; Si to 1 Mo and 4 Si"}, "after": {"eV_against_the_top_on_the_structures_mesh": -0.17, "parting_N5–Si10_Å": 3.38, "bonded": "N to 1 Si; Si to 2 Mo and 4 Si"}}, "at_the_top": {"bonds_to_the_slab_Å": {"N5–Si(s)": [1.8], "Si10–Si(s)": [2.49, 2.54, 2.58, 2.6], "Si10–Mo(s)": [2.67]}, "own_bonds_Å": {"C1–N5": 1.47, "N5–C6": 1.46, "Si10–I11": 2.57}, "bader_charge_e": -0.73, "bader_charges_e": {"C1": 0.3, "N5": -1.4, "C6": 0.31, "Si10": 0.34, "I11": -0.4}, "work_function_eV": {"clean": 4.58, "with_it": 4.29}, "d_band_centre_of_the_bonded_atoms_when_clean_eV": -0.28, "largest_move_of_a_slab_atom_Å": 0.53, "wavenumbers_cm-1": "44i 26 67 85 100 143 157 192 227 245 277 294 320 368 531 906 1026 1067 1119 1126 1220 1381 1404 1419 1427 1435 1447 2898 2902 2968 2973 3005 3015", "structure_Å": "C1 0.00 0.00 2.60; H2 -0.26 0.54 3.52; H3 0.49 -0.95 2.86; H4 0.71 0.61 2.02; N5 -1.22 -0.25 1.82; C6 -2.24 -0.94 2.61; H7 -2.47 -0.34 3.51; H8 -1.88 -1.93 2.93; H9 -3.15 -1.08 2.02; Si10 -1.86 1.74 0.58; I11 -2.28 2.85 2.85; Si(s) -1.00 -0.64 0.08; Si(s) -2.22 2.12 -1.86; Mo(s) 0.18 1.32 -1.11; Si(s) -3.80 0.45 -0.44; Si(s) -0.57 3.74 -0.45"}}, "doubts": ["Some of these results are doubtful; see the notes after them."], "notes_on_the_results": {"doubts": ["SiI* moves distant atoms of the slab by up to 0.43 Å, so its energy may include a change of the face itself."]}, "run_times": ["a search for a fragment's poses with the learned potential PET-MAD (95 atoms): 834 s on 16 vCPUs (AMD EPYC).", "a search for a step's saddles with the learned potential PET-MAD (95 atoms): 1,613 s on 16 vCPUs (AMD EPYC).", "rev-vdW-DF2 search for a saddle and its ends in our DFT code, with the learned potential PET-MAD choosing the steps (95 atoms): 739 s on 16 vCPUs (AMD EPYC).", "rev-vdW-DF2 relaxation of a slab in our DFT code (84 atoms): 23 s on 16 vCPUs (AMD EPYC).", "rev-vdW-DF2 single point on a slab in our DFT code, with a search for lower electronic states, 3 runs (84 to 95 atoms): 16 to 326 s each on 16 vCPUs (AMD EPYC).", "r²SCAN+rVV10 single point on a slab in our DFT code, with a search for lower electronic states, 2 runs (84 to 95 atoms): 92 to 195 s each on 16 vCPUs (AMD EPYC).", "optB88-vdW single point on a slab in our DFT code, with a search for lower electronic states, 2 runs (84 to 95 atoms): 29 to 62 s each on 16 vCPUs (AMD EPYC).", "RPBE single point on a slab in our DFT code, with a search for lower electronic states, 2 runs (84 to 95 atoms): 39 to 41 s each on 16 vCPUs (AMD EPYC).", "searches for saddles and their ends with a learned potential, and not DFT (95 atoms): 38 s on one shared H100.", "rev-vdW-DF2 force constants of an adsorbate by finite differences in our DFT code, 2 runs (95 atoms): 551 to 764 s each on 16 vCPUs (AMD EPYC, Intel Xeon)."]}